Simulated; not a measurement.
{"formula": "Sc3Pd4In", "space_group": "R-3m", "property": "relaxed structure and formation energy", "method": {"name": "r²SCAN", "program": "dft", "known_error": "On alloys and other crystals with few anions or none in our tests, it missed measured formation enthalpies by 0.05 eV per atom and volumes by 1.5% on average. Its competing phases and elements may have used any of our builds. Put on one zero, their energies agreed within 0.13 meV per atom in nine of ten, but about one magnetic run in fifty ended in another state."}, "notes": ["A learned potential took the relaxation's first steps, and DFT finished it. No distortion of lower symmetry was looked for, except any that an order of spins or orbitals brings, so the crystal may be unstable against one.", "The hull is built from a list of measured and predicted phases of these elements, in the same method. Most of those were relaxed by a learned potential and then loosely by DFT, which in a few left the potential's cell as it was.", "In our tests the cohesive energies of 22 transition metals missed by 0.4 eV per atom on average, and a compound carries its elements' errors in proportion.", "The states at the Fermi level are averaged over about 0.1 eV.", "A label such as Sc1 counts that element's sites, in the structure's order.", "The formation energy is relative to hcp Sc (ferromagnetic in r²SCAN, unlike the real metal; the moments lower that metal by about 40 meV per Sc atom), fcc Pd (ferromagnetic in r²SCAN, unlike the real metal; the moments lower that metal by about 10 meV per Pd atom) and tetragonal In."], "caution": "Some of these results are doubtful; see the notes after them.", "structure": {"cell": {"a": 4.637, "c": 22.761}, "sites": [["Sc", "3a", 0, 0, 0], ["Sc", "6c", 0, 0, 0.2465], ["Pd", "6c", 0, 0, 0.1201], ["Pd", "6c", 0, 0, 0.3716], ["In", "3b", 0, 0, 0.5]], "relaxed_in": "r²SCAN", "before_relaxation": {"source": "a guess, made by putting other elements into another crystal's structure, and relaxing or resizing it with learned potentials", "space_group": "R-3m", "cell": {"a": 4.643, "c": 22.712}, "sites": [["Sc", "3a", 0, 0, 0], ["Sc", "6c", 0, 0, 0.2461], ["Pd", "6c", 0, 0, 0.1193], ["Pd", "6c", 0, 0, 0.371], ["In", "3b", 0, 0, 0.5]]}}, "values": {"formation_energy_eV_per_atom": -0.893, "energy_above_hull_meV_per_atom": 2, "cohesive_energy_eV_per_atom": 4.75, "band_gap_eV": 0.0, "states_at_fermi_level_per_eV_per_atom": 0.5, "unenhanced_sommerfeld_coefficient_mJ_per_K2_per_mol_of_atoms": 1.17, "density_g_per_cm3": 7.94, "volume_Å3_per_atom": 17.66, "magnetic_order": "none", "dimensions_of_bonding": 3, "is_polar": false, "nearest_neighbours_Å": {"Sc–Pd": 2.73, "Pd–In": 2.88}, "neighbours": {"Sc1": "8 Pd (2 at 2.73 and 6 at 2.81 Å) and 6 Sc at 3.33 Å", "Sc2": "8 Pd at 2.78 to 2.90 Å, 3 In at 3.24 Å and 3 Sc at 3.33 Å", "Pd1": "5 Sc (1 at 2.73, 3 at 2.78 and 1 at 2.88 Å), 3 In at 2.88 Å and 3 Pd at 3.26 Å", "Pd2": "7 Sc (3 at 2.81, 1 at 2.85 and 3 at 2.90 Å), 1 In at 2.92 Å and 6 Pd (3 at 3.19 and 3 at 3.26 Å)", "In": "8 Pd (6 at 2.88 and 2 at 2.92 Å) and 6 Sc at 3.24 Å"}, "lowest_mixture_of_other_formulas": [{"formula": "ScPd", "space_group": "Pm-3m", "share_of_atoms": 0.5, "formation_energy_eV_per_atom": -0.908, "structure_is_from": "the Materials Project"}, {"formula": "ScPd2In", "space_group": "Fm-3m", "share_of_atoms": 0.5, "formation_energy_eV_per_atom": -0.882, "structure_is_from": "the Materials Project"}], "energy_above_that_mixture_meV_per_atom": 2}, "notes_on_the_results": {"notes": ["Learned potentials relaxed some other structures of this formula and put them higher, and DFT didn't calculate them, so one may still be lower. The nearest is in space group P4/mmm, and is estimated to lie about 15 meV per atom higher.", "The relaxed crystal is itself among the listed phases, one built by analogy with a form of Sc₃Pd₄Cd.", "No lower state came from starting with parallel or opposed spins."]}, "run_times": {"relaxation_and_ground_state": ["The learned potential PET-MAD, first guess at the structure, which DFT may not use (8 atoms): 12 s on 4 vCPUs (AMD EPYC).", "r²SCAN single point, 10 runs: from 8 s (8 atoms, 64 k-points, spin-polarised) to 30 s (16 atoms, 128 k-points, spin-polarised, light settings) on 4 vCPUs (AMD EPYC), summing to 2.7 min.", "r²SCAN single point, 2 runs (16 atoms, 128 k-points, spin-polarised, light settings): 12 to 13 s each on 16 vCPUs (AMD EPYC).", "r²SCAN relaxation (8 atoms, 256 k-points, 5 steps): 18 s on 4 vCPUs (AMD EPYC).", "r²SCAN single point with band energies (8 atoms, 392 k-points, bands at 154 k-points): 8 s on 16 vCPUs (AMD EPYC).", "Together these used 22 vCPU-minutes."]}}